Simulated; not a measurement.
{"material": "amorphous Ta₀.₇Ti₀.₃O₂.₃₅ on monolayer MoS₂", "family": "amorphous insulators on monolayer channels", "design": {"channel": "MoS2", "host": "Ta", "guest": "Ti", "share": 0.3, "nitrogen": 0}, "what": "one cell of amorphous Ta₀.₇Ti₀.₃O₂.₃₅", "formula": "Ta20Ti9O68", "method": "Quenched from the melt with the learned potential PET-MAD, which also gave the vibrations, and relaxed with its cell in r²SCAN (our DFT code). The gap with vibrations is from one snapshot, so its difference from the gap at rest is noisy. A gap is at Γ. It passes over one filled level for every 20 anions, and up to as many empty ones that are spread over fewer than ten atoms. The optical permittivity is from r²SCAN in VASP.", "check_against_measurements": {"summary": "This method failed its check, against 20 barriers for holes by photoemission on MoS₂ and WS₂ of one or more layers. A change of insulator was 1.31 eV off (root mean square), where 0.5 was allowed and predicting no change gives 1.28. The values were 1.0 eV off, and the worst, one each of TiO₂ and ZnO, 2.5 eV. Three changes of channel on silica were 0.95 eV off, against 0.57. Six conduction edges by internal photoemission were from 0.4 eV too low to 1.4 eV too high. These figures are from before hydrogen was tethered to the anions in the melt. The channel's gap, which the barrier for electrons subtracts, is unchecked, as are the density, the permittivity and the bonds.", "properties": {}}, "caveats": ["By our own rule, a cell is partly crystallised if its cations' strongest Bragg peak is over half a perfect crystal's. Glassy ones have 0.15 to 0.4 of it, and some lie between.", "The hybrid's gaps of these glasses can miss those of real films by about 2 eV either way. Silica's is 9.9 eV against a measured 8.9 (Afanas'ev and Stesmans, 2000)."], "quench_ps": 14.7, "partly_crystallised": false, "density_g_cm3": 6.3, "optical_permittivity_zz": 4.389, "gap_ev": {"r2scan": 3.639, "hse06": 4.794, "dielectric_dependent_pbe0": 5.353, "dielectric_dependent_pbe0_with_vibrations": 4.743}, "cations": {"Ta": {"anions_around": 5.65, "median_bond_angstrom": 1.951}, "Ti": {"anions_around": 5.333, "median_bond_angstrom": 1.941}}, "largest_force_left_ev_angstrom": 0.058, "structure_from_learned_potential": {"lattice_angstrom": [[11.045, 0.0, 0.0], [0.0, 11.045, 0.0], [0.0, 0.0, 11.045]], "sites_fractional": [["Ta", 0.7056, 0.822, 0.9436], ["O", 0.2372, 0.02, 0.5032], ["Ta", 0.7045, 0.3666, 0.4162], ["O", 0.9172, 0.6562, 0.4429], ["O", 0.0998, 0.5988, 0.2014], ["O", 0.7203, 0.6623, 0.9833], ["Ta", 0.3671, 0.0397, 0.6095], ["Ta", 0.5887, 0.8903, 0.4556], ["Ta", 0.0877, 0.7875, 0.7322], ["Ta", 0.942, 0.5897, 0.5963], ["Ta", 0.3081, 0.6974, 0.4941], ["Ti", 0.2103, 0.5286, 0.3052], ["Ti", 0.2323, 0.2799, 0.698], ["O", 0.9965, 0.0549, 0.9648], ["O", 0.2138, 0.0252, 0.0451], ["O", 0.3025, 0.2984, 0.0285], ["O", 0.8413, 0.8964, 0.0257], ["O", 0.171, 0.5948, 0.4482], ["Ta", 0.9249, 0.2827, 0.6489], ["O", 0.0843, 0.8104, 0.1025], ["O", 0.0387, 0.12, 0.3895], ["O", 0.2394, 0.1697, 0.2121], ["O", 0.9708, 0.4274, 0.5553], ["O", 0.7866, 0.9079, 0.8107], ["O", 0.0847, 0.2336, 0.6232], ["O", 0.3865, 0.7732, 0.044], ["Ta", 0.0941, 0.2283, 0.2486], ["O", 0.5772, 0.5846, 0.7548], ["O", 0.687, 0.4102, 0.074], ["Ti", 0.1058, 0.9189, 0.9856], ["O", 0.8624, 0.1191, 0.6691], ["O", 0.613, 0.4875, 0.5119], ["O", 0.807, 0.233, 0.376], ["O", 0.725, 0.7931, 0.403], ["O", 0.3769, 0.5652, 0.5806], ["Ta", 0.3522, 0.1346, 0.0521], ["O", 0.941, 0.1415, 0.1954], ["O", 0.4914, 0.3908, 0.6743], ["O", 0.4343, 0.4939, 0.9318], ["O", 0.8025, 0.5528, 0.6795], ["Ti", 0.2983, 0.4614, 0.0111], ["O", 0.4493, 0.0901, 0.1866], ["O", 0.8883, 0.9661, 0.474], ["O", 0.5188, 0.8602, 0.2866], ["Ta", 0.0106, 0.2288, 0.936], ["O", 0.6998, 0.1105, 0.1213], ["O", 0.9409, 0.3325, 0.8081], ["Ta", 0.3924, 0.8475, 0.8789], ["O", 0.7541, 0.4762, 0.294], ["O", 0.677, 0.3494, 0.8247], ["O", 0.2082, 0.792, 0.5928], ["O", 0.3436, 0.6897, 0.8001], ["O", 0.0212, 0.7582, 0.8923], ["O", 0.7609, 0.3314, 0.5831], ["O", 0.0417, 0.9515, 0.6558], ["O", 0.3326, 0.5462, 0.1502], ["O", 0.082, 0.6191, 0.6956], ["Ta", 0.8833, 0.7946, 0.3407], ["O", 0.6908, 0.9176, 0.5951], ["O", 0.4609, 0.7891, 0.5078], ["O", 0.5504, 0.2987, 0.3987], ["O", 0.8476, 0.6991, 0.207], ["Ta", 0.6694, 0.2763, 0.9737], ["O", 0.5829, 0.631, 0.178], ["Ti", 0.0778, 0.9748, 0.4824], ["Ti", 0.6565, 0.4586, 0.6877], ["O", 0.1274, 0.3792, 0.3131], ["O", 0.6691, 0.0284, 0.3524], ["Ta", 0.041, 0.642, 0.0482], ["O", 0.3925, 0.9138, 0.7105], ["O", 0.5162, 0.2115, 0.9868], ["Ta", 0.5881, 0.9979, 0.2023], ["O", 0.6136, 0.8902, 0.071], ["Ta", 0.411, 0.5366, 0.7648], ["O", 0.3118, 0.2997, 0.5421], ["Ta", 0.4393, 0.4003, 0.4964], ["O", 0.8524, 0.9462, 0.2414], ["O", 0.3469, 0.1615, 0.7239], ["Ta", 0.742, 0.5663, 0.1389], ["O", 0.0599, 0.2957, 0.0818], ["O", 0.0555, 0.8525, 0.38], ["O", 0.3649, 0.4711, 0.3649], ["O", 0.8271, 0.1943, 0.9651], ["O", 0.1493, 0.2184, 0.8487], ["O", 0.9214, 0.7745, 0.6582], ["Ti", 0.8528, 0.0477, 0.0813], ["O", 0.3266, 0.7083, 0.3192], ["O", 0.2686, 0.4235, 0.7675], ["O", 0.5579, 0.8217, 0.8526], ["Ti", 0.4277, 0.6922, 0.181], ["Ti", 0.864, 0.0812, 0.3475], ["Ta", 0.8457, 0.9455, 0.6589], ["O", 0.1574, 0.5478, 0.9698], ["O", 0.9029, 0.5433, 0.0523], ["O", 0.4066, 0.009, 0.9409], ["O", 0.501, 0.0398, 0.5101], ["O", 0.2032, 0.8792, 0.8483]]}, "structure_after_r2scan": {"lattice_angstrom": [[11.117, -0.254, 0.069], [-0.254, 10.789, 0.106], [0.069, 0.106, 11.298]], "sites_fractional": [["Ta", 0.7063, 0.8176, 0.9441], ["O", 0.2421, 0.9926, 0.4584], ["Ta", 0.719, 0.3817, 0.4426], ["O", 0.9012, 0.6647, 0.4484], ["O", 0.0894, 0.6043, 0.197], ["O", 0.723, 0.6582, 0.9921], ["Ta", 0.357, 0.9841, 0.5855], ["Ta", 0.5924, 0.9012, 0.452], ["Ta", 0.1012, 0.7892, 0.7199], ["Ta", 0.9366, 0.59, 0.5946], ["Ta", 0.3165, 0.6803, 0.4834], ["Ti", 0.1999, 0.5547, 0.2916], ["Ti", 0.2261, 0.268, 0.6765], ["O", 0.0046, 0.0665, 0.983], ["O", 0.2165, 0.006, 0.0431], ["O", 0.3014, 0.2861, 0.013], ["O", 0.8383, 0.9079, 0.0203], ["O", 0.1657, 0.5994, 0.449], ["Ta", 0.9118, 0.2794, 0.6441], ["O", 0.07, 0.8074, 0.0901], ["O", 0.0429, 0.1246, 0.3758], ["O", 0.233, 0.1649, 0.1981], ["O", 0.9264, 0.4277, 0.5296], ["O", 0.791, 0.889, 0.8026], ["O", 0.078, 0.2602, 0.6052], ["O", 0.3886, 0.7656, 0.0544], ["Ta", 0.0967, 0.2377, 0.2348], ["O", 0.5761, 0.5812, 0.7738], ["O", 0.6855, 0.4014, 0.0918], ["Ti", 0.1005, 0.9191, 0.9755], ["O", 0.873, 0.107, 0.6715], ["O", 0.6404, 0.5052, 0.5319], ["O", 0.8134, 0.2303, 0.4223], ["O", 0.7169, 0.7973, 0.3978], ["O", 0.3859, 0.5775, 0.6042], ["Ta", 0.3524, 0.127, 0.0544], ["O", 0.9249, 0.1764, 0.2037], ["O", 0.4984, 0.3902, 0.6786], ["O", 0.4214, 0.495, 0.9451], ["O", 0.8116, 0.5508, 0.6989], ["Ti", 0.2912, 0.4538, 0.0279], ["O", 0.4429, 0.0769, 0.1889], ["O", 0.888, 0.9657, 0.469], ["O", 0.519, 0.8499, 0.2849], ["Ta", 0.0153, 0.2384, 0.9281], ["O", 0.6989, 0.1138, 0.1158], ["O", 0.9408, 0.3331, 0.7955], ["Ta", 0.3929, 0.8442, 0.8784], ["O", 0.7613, 0.4739, 0.3026], ["O", 0.6773, 0.3522, 0.8468], ["O", 0.2347, 0.7947, 0.6016], ["O", 0.3348, 0.6817, 0.8161], ["O", 0.0248, 0.7434, 0.8815], ["O", 0.7424, 0.3192, 0.6166], ["O", 0.0565, 0.9481, 0.637], ["O", 0.328, 0.5342, 0.1684], ["O", 0.0823, 0.6157, 0.6807], ["Ta", 0.877, 0.7992, 0.3388], ["O", 0.6897, 0.9137, 0.592], ["O", 0.4452, 0.8128, 0.5011], ["O", 0.5617, 0.3208, 0.4145], ["O", 0.8425, 0.7017, 0.2091], ["Ta", 0.6732, 0.2698, 0.9913], ["O", 0.5839, 0.6229, 0.1835], ["Ti", 0.0818, 0.9757, 0.4633], ["Ti", 0.6617, 0.4573, 0.7129], ["O", 0.1466, 0.3846, 0.3016], ["O", 0.6635, 0.0335, 0.3439], ["Ta", 0.0374, 0.6381, 0.0325], ["O", 0.4148, 0.9088, 0.7227], ["O", 0.5162, 0.2096, 0.0013], ["Ta", 0.5829, 0.9921, 0.1965], ["O", 0.6157, 0.8861, 0.0721], ["Ta", 0.4075, 0.5316, 0.777], ["O", 0.3161, 0.3255, 0.5348], ["Ta", 0.4552, 0.4207, 0.5115], ["O", 0.8544, 0.9587, 0.2398], ["O", 0.303, 0.1198, 0.6667], ["Ta", 0.7383, 0.564, 0.1501], ["O", 0.0725, 0.3073, 0.0698], ["O", 0.0489, 0.8515, 0.3655], ["O", 0.3983, 0.5383, 0.3988], ["O", 0.8364, 0.2005, 0.9684], ["O", 0.1408, 0.2099, 0.8304], ["O", 0.9279, 0.7715, 0.6535], ["Ti", 0.8558, 0.0559, 0.0872], ["O", 0.3109, 0.7179, 0.3089], ["O", 0.2781, 0.4057, 0.7608], ["O", 0.5567, 0.812, 0.8669], ["Ti", 0.4311, 0.695, 0.188], ["Ti", 0.8679, 0.0962, 0.351], ["Ta", 0.8468, 0.9324, 0.651], ["O", 0.1589, 0.54, 0.974], ["O", 0.8998, 0.5389, 0.055], ["O", 0.4075, 0.0067, 0.9432], ["O", 0.4981, 0.0428, 0.5112], ["O", 0.2028, 0.8812, 0.8401]]}, "run_times": ["r²SCAN and HSE06 on the channel in our DFT code, 2 runs (3 to 12 atoms): 8 to 30 s each on 16 vCPUs (AMD EPYC, Intel Xeon).", "melt, quench and vibrations of the glass with PET-MAD, 6 runs (97 atoms): 1,392 to 2,177 s each on 4 vCPUs (AMD EPYC).", "r²SCAN relaxation of the glass in our DFT code, 6 runs (97 atoms): 193 to 1,051 s each on 16 vCPUs (AMD EPYC, Intel Xeon).", "levels of the glass in our DFT code, once with HSE06 and twice with dielectric-dependent PBE0, 6 runs (97 atoms): 262 to 552 s each on 16 vCPUs (AMD EPYC, Intel Xeon).", "melt and quench of the film with PET-MAD, 16 runs (126 atoms): 960 to 2,723 s each on 4 vCPUs (AMD EPYC, Intel Xeon).", "relaxation of the sheet on the film with PET-MAD and D3, 16 runs (162 atoms): 347 to 624 s each on 4 vCPUs (AMD EPYC).", "r²SCAN+rVV10 relaxation of the stack in our DFT code, 16 runs (162 atoms): 69 to 230 s each on 16 vCPUs (AMD EPYC, Intel Xeon)."]}